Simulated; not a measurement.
{"title": "Selective deposition: a molecule's loss from a full layer of SiMe₃(NMe₂) [(dimethylamino)trimethylsilane] on β-Si₃N₄(0001) with 6.0 OH and 6.0 NH per nm², by H₂ [hydrogen]", "notation": "A star marks what is bound to the surface. Where an atom or a bond is called the face's, it may be the layer's.", "scope": "Only a few sorts of loss were searched, and “the by-product” is whatever leaves the layer. No other isomer of what leaves was searched.", "series": [{"series": "Selective deposition: a molecule's loss from a layer of SiMe₃(NMe₂) [(dimethylamino)trimethylsilane] on each surface, by H₂ [hydrogen]", "what_changes": "the surface"}, {"series": "Selective deposition: a molecule's loss from a layer of each inhibitor on β-Si₃N₄(0001) with 6.0 OH and 6.0 NH per nm², by H₂ [hydrogen]", "what_changes": "the inhibitor"}, {"series": "Selective deposition: a molecule's loss from a layer of SiMe₃(NMe₂) [(dimethylamino)trimethylsilane] on β-Si₃N₄(0001) with 6.0 OH and 6.0 NH per nm², by each co-reactant", "what_changes": "the co-reactant"}], "method": {"slab": "The slab was cut from the bulk crystal, with five atomic planes. Its lowest layers are held at the bulk's places, and their cut bonds are capped with H. Its top was annealed with the learned potential PET-MAD-S 1.6, and r²SCAN+rVV10 then chose among several forms. It carries a layer of SiC₃H₉ from SiMe₃(NMe₂), held by Si–O bonds, in place of some of the face's H (SiMe₃(NMe₂) + H* → SiC₃H₉* + C₂H₇N), with 3 in the cell, or 2.0 per nm². Learned potentials proposed that packing, and it's full by our own criterion. For each sort of loss up to three molecules were tried, from the half that the potential finds better held (or the nearest pairs, for a disulfide), and the easiest is given. A weaker one may go sooner, and the last ones later. For this record DFT relaxed all but the 60 held atoms of the slab's 186 (Si₄₈C₉H₆₀N₆₀O₉), in a periodic cell of 13.16 by 13.16 Å at 120° (1.50 nm²) that is 27.5 Å high.", "dft": "Plane-wave PAW DFT, with a cutoff of 540 eV (around which the plane waves fade out), the Γ point alone, Gaussian smearing of 0.01 eV and a dipole correction. Each gas is one molecule in a box, at the same cutoff. Structures were converged on r²SCAN+rVV10's own forces, to 0.03 eV/Å unless a doubt says otherwise, by our optimiser, in which a learned potential only chooses the next point. Each energy is then a single point with a search for lower electronic states, magnetic ones included. The values in HSE06-D3(BJ), optB88-vdW, rev-vdW-DF2 and ωB97M-V are such single points on r²SCAN+rVV10's structures, and not those methods' own minima or saddles.", "search_for_poses": "The bound state is the lowest unreacted one that the searches for reactions met, so only places near the reacting sites were tried.", "search_for_reactions": "The sorts of reaction were chosen by rule, from the molecule's groups and the face's sites. Each was searched with the potential PET-MAD (PET-MAD-S 1.6, learned from r²SCAN without spin), with D3(BJ) added, from many docked starts at a few sites of each kind, by climbing from half-made bonds and by driving them. DFT followed the likeliest paths of the likeliest sorts, going by their tops and by how firmly their products are held. A product is its own path's, and a lower one may lie at another site. A saddle has a negative curvature in DFT, and was followed down on both sides. No barrier was searched for between the gas, the bound state and a path's own start. A lower path, or another reaction altogether, may exist.", "warnings": "The optimiser's points go through the program's interface for dynamics, which can warn of a trajectory's energy whenever the search jumps to an unrelated structure. A real change of electronic state at a given structure shows against its single point, and is then listed as a doubt.", "states": "All of these are r²SCAN+rVV10's, unless a key names another method. An atom's number is its place in the cell, and a bonded neighbour is any atom within about 1.3 times the sum of the covalent radii, which at a saddle can be a mere contact. Energies count from the surface before the step, with any arriving gas far away. An imaginary wavenumber is from DFT's curvature along a direction that the optimiser's model gave, so its size is a lower limit. A slab's gap and edges are those of the whole thin slab at its k-points, surface states and underside included, so they aren't the material's own. Where a molecule has no bound empty level, its LUMO is a state of its box. The dipole is the whole cell's, and is positive where its positive end is on top. Lists of vibrations hold the other atoms still, and so can give a smaller imaginary one. Positions are those of the molecule and the atoms that hold it, with the vacuum along +z."}, "known_errors": ["This method's transition states missed our check against measurements: r²SCAN+rVV10 put 18 of 19, mostly of small molecules on silicon and metals, lower against the gas than experiments do, and was off by 0.38 eV on average (76% of their mean size, or 3.7 decades in a rate at 250 °C), and rev-vdW-DF2 by 0.30 eV (59%). A second check judged r²SCAN+rVV10's mean errors by pass marks that we fixed beforehand. Its measurements are mostly of small molecules, and its desorptions mostly of weakly bound ones, near 200 K. The 55 free-energy barriers to desorption from metals were 22% off, mostly too high, which passes, but is no better than guessing one value for all (rev-vdW-DF2 was 30% off, mostly too low, and misses). Without Au and Ag r²SCAN+rVV10's error is 32%, which would miss. The 31 on bare oxides and graphite were 18% off, which passes (rev-vdW-DF2 was 29% off, and misses). The 20 prefactors of desorption were 1.5 decades off, mostly too high, which only just passes, but is no better than guessing one value for all. The 16 free-energy barriers to a first reaction on metals were 26% off, mostly too low, which misses (rev-vdW-DF2 was 26% off, mostly too low, and misses). The 14 free-energy barriers to a layer's decomposition on metals were 51% off, mostly too high, which misses, and is no better than guessing one value for all (rev-vdW-DF2 was 50% off, and misses). The worst was four times too high, in a perfect layer that left its fragments no free site, and 3 more layers gave no value. The 10 chances that a precursor reacts at a collision were 4.2 decades off, too high in 8, which misses, and is no better than guessing one value for all (rev-vdW-DF2 was 4.0 decades off, too high in 8, and misses). About half of those references are our estimates from the dose that saturates a face, whereas the calculation is for its best site. The 12 chances that H₂ or CH₄ reacts at a collision with a metal were 1.6 decades off, too high in 12, which passes (rev-vdW-DF2 was 1.0 decades off, too high in 10, and passes). The 43 full layers' densities were 27% off, which misses. On metals the outcome was right for 42 of 43 molecules that react on heating, and 18 of 27 that leave whole, which misses. Another 5 of its slowest cases hadn't ended. No rate was checked for a precursor of Mo, Ru or Hf, on a native oxide, or for any precursor on a layer.", "Outside the rates, energies are electronic ones, extrapolated to no smearing, with no zero-point, thermal or entropy terms and no spin–orbit coupling. They hold for this slab and coverage, and the slab's size wasn't varied for this case.", "The layer is one small, perfect patch, and its neighbours' rearranging adds noise to every energy. A molecule beside a gap, a step or an earlier loss may go much sooner. One that has made further bonds to the face or to its neighbours, which this layer leaves out, may go much later.", "These are calculated steps on ideal slabs, and no forecast of whether or where a film grows, even where the methods agree. A rule that we built on such steps called 22 of 50 published cases of selective deposition rightly (44%), where always saying “no selectivity” gets 25.", "The hydroxylated Si₃N₄ slab isn't in its lowest form. The values here count from the slab as it was prepared, unless they say otherwise."], "binding": {"value": {"quantity": "adsorption energy, which is negative where it binds. With its sign turned it's the barrier to desorption, if none lies in the way of adsorption", "eV": {"r²SCAN+rVV10": -0.02, "HSE06-D3(BJ)": -0.04, "optB88-vdW": -0.05, "rev-vdW-DF2": -0.03, "ωB97M-V": -0.03}, "agreement": "The slab's 5 methods with dispersion agree on the sign, and span 0.03 eV."}, "held_by": "no bond or hydrogen bond, going by distances", "shortest_distances_Å": {"its H to the face's H": 2.62}, "states": {"the surface alone": {"bonded_neighbours_Å": {"C149": "H151 1.09, H152 1.09, H150 1.09, Si148 1.86", "H152": "C149 1.09"}, "bader_charges_e": {"C149": -0.77, "H152": 0.0}, "gap_eV": {"r²SCAN+rVV10": 4.68, "HSE06-D3(BJ)": 5.07}, "band_edges_from_the_vacuum_eV": {"r²SCAN+rVV10": {"highest_filled": -5.5, "lowest_empty": -0.82}, "HSE06-D3(BJ)": {"highest_filled": -6.12, "lowest_empty": -1.05}}, "dipole_e_Å": -0.28}, "the free molecule": {"bonded_neighbours_Å": {"H187": "H188 0.74"}, "bader_charges_e": {"H187": 0.0}, "homo_lumo_gap_eV": {"r²SCAN+rVV10": 10.91, "HSE06-D3(BJ)": 11.49}}, "the bound molecule": {"bonded_neighbours_Å": {"C149": "H151 1.09, H152 1.09, H150 1.09, Si148 1.86", "H152": "C149 1.09", "H187": "H188 0.74"}, "bader_charges_e": {"C149": -0.77, "H152": 0.0, "H187": 0.01, "sum over the atoms from the gas": 0.0}, "gap_eV": {"r²SCAN+rVV10": 4.68, "HSE06-D3(BJ)": 5.07}, "dipole_e_Å": -0.29}}, "vibrations": {"method": "r²SCAN+rVV10, harmonic, with imaginary wavenumbers written as negative", "moving_atoms": "H2", "zero_point_energy_less_the_reactants_eV": 0.02, "wavenumbers_per_cm": [4419, 157, 96, 87, 54, -120]}, "positions_Å": "Si148 17.55 -2.71 15.96; C149 16.00 -1.88 16.57; H150 15.96 -0.83 16.27; H151 15.10 -2.38 16.21; H152 15.98 -1.90 17.66; H187 13.75 -0.75 18.42; H188 13.57 -0.10 18.73"}, "reactions": [{"sort": "the group's removal with the co-reactant", "equation": "C₃H₉Si* + H₂ → C₃H₁₀Si + H*", "reacting_bonds": {"where_the_path's_search_began": "with its hydrogen going to an O atom bonded to two Si, for the first molecule that was tried", "bonds_to_form": ["Si161–H187", "H188–O140"], "bonds_to_break": ["H187–H188", "Si161–O140"]}, "outcome": "One saddle was found on the path.", "values": [{"quantity": "barrier, from the bound molecule to the highest saddle", "eV": {"r²SCAN+rVV10": 2.62, "HSE06-D3(BJ)": 2.65, "optB88-vdW": 2.64, "rev-vdW-DF2": 2.55, "ωB97M-V": 2.78}, "agreement": "The slab's 5 methods with dispersion span 0.23 eV, or 9% of r²SCAN+rVV10's value."}, {"quantity": "energy of the highest saddle, from the reactants apart", "eV": {"r²SCAN+rVV10": 2.6, "HSE06-D3(BJ)": 2.61, "optB88-vdW": 2.59, "rev-vdW-DF2": 2.52, "ωB97M-V": 2.74}, "agreement": "The slab's 5 methods with dispersion agree on the sign, and span 0.22 eV, or 8% of r²SCAN+rVV10's value."}, {"quantity": "reaction energy with all the products on the surface, from the reactants apart", "eV": {"r²SCAN+rVV10": 0.98, "HSE06-D3(BJ)": 0.94, "optB88-vdW": 1.02, "rev-vdW-DF2": 0.97, "ωB97M-V": 0.98}, "agreement": "The slab's 5 methods with dispersion agree on the sign, and span 0.08 eV, or 8% of r²SCAN+rVV10's value."}, {"quantity": "reaction energy with the by-product in the gas, from the reactants apart", "eV": {"r²SCAN+rVV10": 1.42, "HSE06-D3(BJ)": 1.44, "optB88-vdW": 1.6, "rev-vdW-DF2": 1.36, "ωB97M-V": 1.49}, "agreement": "The slab's 5 methods with dispersion agree on the sign, and span 0.24 eV, or 17% of r²SCAN+rVV10's value."}, {"quantity": "desorption energy of the by-product, which includes the surface's relaxation afterwards, with no barrier searched for", "eV": {"r²SCAN+rVV10": 0.44, "HSE06-D3(BJ)": 0.5, "optB88-vdW": 0.58, "rev-vdW-DF2": 0.39, "ωB97M-V": 0.51}, "agreement": "The slab's 5 methods with dispersion agree on the sign, and span 0.19 eV, or 43% of r²SCAN+rVV10's value."}], "states": [{"state": "the path's start", "is": "a minimum", "energy_eV": -0.02, "lengths_Å": {"Si161–H187": 4.21, "H188–O140": 5.3, "H187–H188": 0.74, "Si161–O140": 1.66}, "bonded_neighbours_Å": {"O140": "Si89 1.62, Si161 1.66", "Si161": "O140 1.66, C162 1.86, C170 1.86, C166 1.86", "H187": "H188 0.74", "H188": "H187 0.74"}, "bader_charges_e": {"O140": -1.7, "Si161": 3.05, "H187": 0.01, "H188": -0.01, "sum over the atoms from the gas": 0.0}, "gap_eV": {"r²SCAN+rVV10": 4.68, "HSE06-D3(BJ)": 5.07}, "dipole_e_Å": -0.29}, {"state": "the saddle", "is": "a saddle", "energy_eV": 2.6, "lengths_Å": {"Si161–H187": 1.73, "H188–O140": 1.34, "H187–H188": 0.91, "Si161–O140": 2.1}, "angles_deg": {"H188–H187–Si161": 81, "O140–Si161–H187": 69, "H187–H188–O140": 151, "Si161–O140–H188": 59}, "imaginary_wavenumber_per_cm": 926, "bonded_neighbours_Å": {"O140": "Si89 1.61, Si161 2.10", "Si161": "H187 1.73, H188 1.83, C170 1.86, C166 1.86, C162 1.89, O140 2.10", "H187": "H188 0.91, Si161 1.73", "H188": "H187 0.91, Si161 1.83"}, "bader_charges_e": {"O140": -1.56, "Si161": 2.96, "H187": -0.45, "H188": 0.36}, "gap_eV": {"r²SCAN+rVV10": 4.68, "HSE06-D3(BJ)": 5.07}, "dipole_e_Å": -0.25}, {"state": "the path's end", "is": "a minimum", "energy_eV": 0.98, "lengths_Å": {"Si161–H187": 1.5, "H188–O140": 0.97, "H187–H188": 2.48, "Si161–O140": 3.34}, "bonded_neighbours_Å": {"O140": "H188 0.97, Si89 1.64", "Si161": "H187 1.50, C166 1.87, C170 1.87, C162 1.87", "H187": "Si161 1.50", "H188": "O140 0.97"}, "bader_charges_e": {"O140": -1.47, "Si161": 2.9, "H187": -0.72, "H188": 0.61}, "gap_eV": {"r²SCAN+rVV10": 4.68, "HSE06-D3(BJ)": 5.07}, "dipole_e_Å": -0.44}, {"state": "the surface after the step", "is": "a minimum", "lengths_Å": {"H188–O140": 0.97}, "bonded_neighbours_Å": {"O140": "H188 0.97, Si89 1.63", "H188": "O140 0.97"}, "bader_charges_e": {"O140": -1.47, "H188": 0.61}, "gap_eV": {"r²SCAN+rVV10": 4.68, "HSE06-D3(BJ)": 5.07}, "band_edges_from_the_vacuum_eV": {"r²SCAN+rVV10": {"highest_filled": -5.8, "lowest_empty": -1.11}, "HSE06-D3(BJ)": {"highest_filled": -6.42, "lowest_empty": -1.35}}, "dipole_e_Å": -0.53}, {"state": "the leaving gas", "is": "a molecule of SiC₃H₁₀", "lengths_Å": {"Si161–H187": 1.49}, "bonded_neighbours_Å": {"Si161": "H187 1.49, C162 1.87, C166 1.87, C170 1.87", "H187": "Si161 1.49"}, "bader_charges_e": {"Si161": 2.9, "H187": -0.72}, "homo_lumo_gap_eV": {"r²SCAN+rVV10": 7.37, "HSE06-D3(BJ)": 7.66}}], "vibrations_at_its_top": {"method": "r²SCAN+rVV10, harmonic, with imaginary wavenumbers written as negative", "moving_atoms": "C3H11OSi", "zero_point_energy_less_the_reactants_eV": 0.11, "wavenumbers_per_cm": [3121, 3107, 3092, 3086, 3085, 3080, 3013, 3008, 3000, 2353, 1631, 1465, 1460, 1455, 1447, 1445, 1441, 1278, 1270, 1263, 1165, 1081, 882, 872, 864, 799, 765, 743, 711, 676, 666, 614, 396, 360, 338, 285, 260, 230, 218, 216, 191, 150, 145, 108, 45, 34, 30, -916]}, "positions_Å": {"the saddle": "Si89 10.49 0.23 13.04; O140 10.94 1.11 14.32; Si161 11.18 1.08 16.41; C162 12.26 1.44 17.91; H163 11.67 1.40 18.82; H164 13.09 0.73 18.00; H165 12.70 2.45 17.85; C166 9.86 2.40 16.47; H167 9.60 2.63 17.51; H168 8.96 2.09 15.93; H169 10.23 3.33 16.02; C170 10.69 -0.71 16.54; H171 9.83 -0.97 15.92; H172 10.47 -0.94 17.58; H173 11.53 -1.35 16.25; H187 12.70 1.24 15.60; H188 12.15 1.18 14.87", "the surface after the step": "Si89 10.48 0.22 13.02; O140 10.95 1.09 14.32; H188 11.86 1.41 14.23"}}], "rates": {"about": "Rates are by transition-state theory, from each named method's energies on r²SCAN+rVV10's structures, with a value for each temperature. The spread is the range of the methods' logarithms. rev-vdW-DF2 and optB88-vdW are close kin, so their agreement shows little. Gases are ideal, with their translation, rigid rotation, symmetry number and spin. Calculated vibrations are r²SCAN+rVV10's harmonic ones, of the whole molecule and of the surface's light atoms that it engages. A small imaginary one counts as real, and any under 50 cm⁻¹ is raised to that. Every site is taken to cover 0.2 nm², to match the calculated one, to ignore its neighbours and to trap each molecule that strikes it while it's empty. Desorption follows from that by detailed balance. “At once” marks a constant over kT/h, about 10¹³ s⁻¹, where this theory fails and no spread is given. A reaction's rate is how fast an unreacted site is converted for good, if that were its only reaction. A layer's group that leaves as a molecule counts as lost only once it's in the gas. The rate includes the wait for a molecule, so it can't exceed the collisions, and methods that all reach that limit may still differ on the barrier. Tunnelling, other conformers and a weakly bound molecule's free gliding are left out, so the spread isn't the whole error. These are single steps on an ideal face, and not rates of growth.", "celsius": [150, 250, 350, 450], "gas_pressure_Pa": 10, "log10_collisions_with_a_site_per_second": [5.3, 5.2, 5.2, 5.1], "the_whole_molecule": {"vibrations": "calculated", "entropy_of_adsorption_J_per_mol_K_at_250_C_and_1_bar": -50, "desorption": {"log10_prefactor_per_second_at_250_C": 11.6, "log10_rate_constant_per_second": {"r²SCAN+rVV10": [12.4, 12.3, 12.1, 12.0], "rev-vdW-DF2": [12.3, 12.2, 12.1, 12.0], "optB88-vdW": [12.1, 12.0, 12.0, 11.9], "HSE06-D3(BJ)": [12.1, 12.1, 12.0, 11.9], "ωB97M-V": [12.3, 12.1, 12.0, 12.0], "spread": [0.3, 0.3, 0.1, 0.1]}}, "log10_share_of_sites_taken_if_it_did_not_react": {"r²SCAN+rVV10": [-7.1, -7.1, -7.0, -6.9], "rev-vdW-DF2": [-7.0, -7.0, -6.9, -6.8], "optB88-vdW": [-6.9, -6.8, -6.8, -6.7], "HSE06-D3(BJ)": [-6.9, -6.8, -6.8, -6.8], "ωB97M-V": [-7.0, -6.9, -6.9, -6.8], "spread": [0.2, 0.3, 0.2, 0.2]}}, "reactions": [{"equation": "C₃H₉Si* + H₂ → C₃H₁₀Si + H*", "vibrations": "calculated", "over_its_transition_state_from_the_bound_molecule": {"log10_prefactor_per_second_at_250_C": 9.4, "arrhenius_activation_energy_eV_at_250_C": {"r²SCAN+rVV10": 2.6, "rev-vdW-DF2": 2.53, "optB88-vdW": 2.63, "HSE06-D3(BJ)": 2.64, "ωB97M-V": 2.76}, "log10_rate_constant_per_second": {"r²SCAN+rVV10": [-21.6, -15.6, -11.6, -8.7], "rev-vdW-DF2": [-20.7, -15.0, -11.1, -8.2], "optB88-vdW": [-21.8, -15.8, -11.8, -8.9], "HSE06-D3(BJ)": [-22.0, -16.0, -11.9, -9.0], "ωB97M-V": [-23.5, -17.2, -12.9, -9.8], "spread": [2.8, 2.2, 1.8, 1.6]}}, "log10_reverse_rate_constant_per_second": {"r²SCAN+rVV10": [-5.9, -2.5, -0.1, 1.6], "rev-vdW-DF2": [-5.2, -1.9, 0.4, 2.0], "optB88-vdW": [-5.4, -2.1, 0.2, 1.8], "HSE06-D3(BJ)": [-6.6, -3.0, -0.6, 1.2], "ωB97M-V": [-7.7, -3.9, -1.4, 0.5], "spread": [2.5, 2.0, 1.8, 1.5]}, "desorption_of_its_by_product": {"log10_prefactor_per_second_at_250_C": 15.8, "arrhenius_activation_energy_eV_at_250_C": {"r²SCAN+rVV10": 0.33, "optB88-vdW": 0.47, "HSE06-D3(BJ)": 0.39, "ωB97M-V": 0.4}, "log10_rate_constant_per_second": {"r²SCAN+rVV10": [11.8, 12.6, 13.1, "at once"], "rev-vdW-DF2": [12.4, "at once", "at once", "at once"], "optB88-vdW": [10.1, 11.2, 11.9, 12.4], "HSE06-D3(BJ)": [11.1, 12.0, 12.6, 13.0], "ωB97M-V": [11.0, 11.9, 12.5, 12.9], "spread": [2.3, null, null, null]}}, "log10_chance_that_a_colliding_molecule_reacts_before_it_leaves": {"r²SCAN+rVV10": [-34.0, -27.9, -23.8, -20.8], "rev-vdW-DF2": [-33.1, -27.1, -23.1, -20.2], "optB88-vdW": [-34.0, -27.9, -23.7, -20.7], "HSE06-D3(BJ)": [-34.1, -28.0, -23.9, -20.8], "ωB97M-V": [-35.7, -29.3, -25.0, -21.8], "spread": [2.6, 2.2, 1.9, 1.6]}, "log10_rate_per_site_per_second": {"r²SCAN+rVV10": [-28.7, -22.7, -18.6, -15.6], "rev-vdW-DF2": [-27.8, -21.9, -18.0, -15.1], "optB88-vdW": [-28.7, -22.7, -18.6, -15.6], "HSE06-D3(BJ)": [-28.9, -22.8, -18.7, -15.7], "ωB97M-V": [-30.5, -24.1, -19.8, -16.7], "spread": [2.7, 2.2, 1.8, 1.6]}}]}, "notes_on_the_results": {"doubts": ["The crystal's own narrow channels run straight through the slab, to its held back. Its lowest empty level lies at its back."]}, "run_times": ["r²SCAN+rVV10 relaxation, with the learned potential PET-MAD choosing the steps, 5 runs (174 to 188 atoms): 68 to 92 s each on 16 vCPUs (AMD EPYC, Intel Xeon).", "r²SCAN+rVV10 single point, with a search for lower electronic states, 8 runs (174 to 188 atoms): 68 to 107 s each on 16 vCPUs (AMD EPYC).", "r²SCAN+rVV10 relaxation of a molecule in the DFT code, with the learned potential PET-MAD choosing the steps, 2 runs (2 to 14 atoms): 13 to 75 s each on 8 vCPUs (AMD EPYC, Intel Xeon).", "r²SCAN+rVV10 single point of a molecule in the DFT code, with a search for lower electronic states, 2 runs (2 to 14 atoms): 18 to 59 s each on 8 vCPUs (AMD EPYC, Intel Xeon).", "search for the step's paths with the learned potential PET-MAD and D3(BJ) (188 atoms): 4,513 s on 32 vCPUs (AMD EPYC).", "r²SCAN+rVV10 search for saddles and their ends in the DFT code, with the learned potential PET-MAD choosing the steps (188 atoms): 2,309 s on 16 vCPUs (AMD EPYC).", "anneals by molecular dynamics, and relaxations with a learned potential, and not DFT (174 atoms): 54 s on one shared H100.", "rev-vdW-DF2 single point of a molecule in the DFT code, with a search for lower electronic states, 2 runs (2 to 14 atoms): 10 to 58 s each on 8 vCPUs (AMD EPYC, Intel Xeon).", "optB88-vdW single point of a molecule in the DFT code, with a search for lower electronic states, 2 runs (2 to 14 atoms): 10 to 25 s each on 8 vCPUs (AMD EPYC, Intel Xeon).", "HSE06-D3(BJ) single point of a molecule in the DFT code, with a search for lower electronic states, 2 runs (2 to 14 atoms): 9 to 75 s each on 8 vCPUs (AMD EPYC, Intel Xeon).", "ωB97M-V single point of a molecule in the DFT code, with a search for lower electronic states, 2 runs (2 to 14 atoms): 25 to 178 s each on 8 vCPUs (AMD EPYC, Intel Xeon).", "rev-vdW-DF2 single point, with a search for lower electronic states (186 atoms): 53 s on 16 vCPUs (AMD EPYC).", "optB88-vdW single point, with a search for lower electronic states (186 atoms): 49 s on 16 vCPUs (AMD EPYC).", "HSE06-D3(BJ) single point, with a search for lower electronic states (186 atoms): 16 s on one H200.", "ωB97M-V single point, with a search for lower electronic states (186 atoms): 32 s on one H200.", "rev-vdW-DF2 single points on 4 structures in the DFT code, with a search for lower electronic states (188 atoms): 293 s on 16 vCPUs (AMD EPYC).", "optB88-vdW single points on 4 structures in the DFT code, with a search for lower electronic states (188 atoms): 247 s on 16 vCPUs (AMD EPYC).", "HSE06-D3(BJ) single points on 4 structures in the DFT code, with a search for lower electronic states (188 atoms): 68 s on one H200.", "ωB97M-V single points on 4 structures in the DFT code, with a search for lower electronic states (188 atoms): 164 s on one H200.", "r²SCAN+rVV10 force constants by finite differences in the DFT code, 9 runs (174 to 188 atoms): 183 to 1,243 s each on 16 vCPUs (AMD EPYC).", "r²SCAN+rVV10 force constants by finite differences in the DFT code, 2 runs (2 to 14 atoms): 25 to 599 s each on 8 vCPUs (AMD EPYC)."]}